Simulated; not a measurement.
{"formula": "HgIn2SnBr4", "space_group": "C2/m", "property": "Bader charges", "method": {"name": "r²SCAN+rVV10, with Bader's analysis of the density", "program": "our DFT code", "known_error": "In our tests on over 100 crystals, our DFT code's and VASP's mean charges of an element differed by 0.01 e in the median, and by about 0.3 e at most, in perchlorates, where our DFT code's match a calculation with all the electrons."}, "notes": ["A Bader charge is not an oxidation state: in a salt it's usually smaller, and in an alloy it also counts how the atoms share the space.", "Our own script averages the atoms' charges, and gives any maximum of the density on a bond between two like atoms of a non-metal or metalloid to those atoms.", "The values leave out spin–orbit coupling."], "caution": "The crystal's structure or ground state is in some doubt; see the notes after the results.", "values": {"mean_charges_e": {"Hg": -0.07, "In": 0.74, "Sn": 1.18, "Br": -0.65}, "mean_basin_volumes_Å3": {"Hg": 33.7, "In": 26.7, "Sn": 23.1, "Br": 34.8}}, "structure": {"cell": {"a": 12.961, "b": 4.463, "c": 9.356, "beta": 112.76}, "sites": [["Hg", "2a", 0, 0, 0], ["In", "4i", 0.3219, 0, 0.81], ["Sn", "2d", 0, 0.5, 0.5], ["Br", "4i", 0.1268, 0, 0.4329], ["Br", "4i", 0.3409, 0, 0.174]], "relaxed_in": "r²SCAN+rVV10", "starting_structure": "a calculated one from the Alexandria database"}, "ground_state": {"method": "r²SCAN+rVV10", "program": "our DFT code", "energy_above_hull_meV_per_atom": 31, "magnetic_order": "none"}, "notes_on_the_results": {"notes": ["The remaining notes are on the crystal's structure and ground state.", "At its size, the gap in r²SCAN+rVV10 is typically 20 to 40% too narrow, by our tests, and can be under half the real one."]}, "run_times": {"this_property": ["Our DFT code, r²SCAN+rVV10 single point with Bader charges (8 atoms, 180 k-points): 27 s on 4 vCPUs (Intel Xeon)."]}}